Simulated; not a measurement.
{"formula": "Sr2YAg5S6", "space_group": "C2/m", "property": "orbital make-up of the electronic states", "method": {"name": "r²SCAN, with Löwdin's projections of the states", "program": "our DFT code", "known_error": "In our tests on 61 crystals, our DFT code and VASP agreed within 0.05 eV on a centre and 1 point on a share nine times in ten, but another choice of orbitals often changes a share by 10 to 60% of itself, and typically moves a centre by 0.1 eV, or by 0.3 for an early metal's d and 0.7 for a metal's p."}, "notes": ["Our DFT code projects the states on free atoms' orbitals, made orthogonal by Löwdin's method, and our own script averages over energy, so counts and shares are approximate.", "A shell's centre is the mean energy of the middle 80% of its filled states, over all its element's atoms, and its marks are the means around their 10% and 90% points. Its count includes its share of the bonds, so a formally empty shell has one too.", "Energies are from the valence-band top, and states are counted down to −12 eV, or −17 for Y 4d and S 3p. A shell may have gaps between its marks, so its centre is a mean and needn't be a level. Weight in a distant band can pull a mark far out, and the centre too.", "The shares of the highest filled and the lowest empty state are means over any states that are degenerate with them. Those within 0.3 eV can differ, since a flatter band nearby can outweigh that state.", "The rest of the states lies in shells that aren't named, such as most elements' outer s, or in no orbital, as between the atoms. Most metals' empty p shells aren't projected on, so their neighbours' counts and shares take in part of that weight.", "The empty d shell of Sr is projected on for the shares, and not for the counts.", "The d shells of Sr and Y are wide enough to take in part of the neighbours' states, so their weight in the filled states can be too high.", "The remaining notes are on the crystal's structure and ground state.", "r²SCAN puts Cu's and Ag's filled d levels too high, so such a compound's gap is typically 0.6 to 1.1 eV too narrow, and can close."], "structure": {"cell": {"a": 13.724, "b": 4.048, "c": 11.226, "beta": 96.6}, "sites": [["Ag", "2a", 0, 0, 0], ["Ag", "4i", 0.0122, 0, 0.2509], ["Ag", "4i", 0.3479, 0, 0.0415], ["Sr", "4i", 0.2568, 0, 0.6953], ["Y", "2d", 0, 0.5, 0.5], ["S", "4i", 0.1289, 0, 0.4504], ["S", "4i", 0.1579, 0, 0.1135], ["S", "4i", 0.3998, 0, 0.271]], "relaxed_in": "r²SCAN", "starting_structure": "a calculated one, made by putting other elements into a structure from the Materials Project or the Crystallography Open Database and relaxing it with the learned potential PET-OMat"}, "values": {"filled_shells": {"Ag 4d": {"electrons_per_atom": 9.8, "centre_eV": -3.57, "lower_mark_eV": -4.9, "upper_mark_eV": -1.7}, "Y 4d": {"electrons_per_atom": 1.8, "centre_eV": null, "lower_mark_eV": null, "upper_mark_eV": -1.4}, "S 3p": {"electrons_per_atom": 5.1, "centre_eV": -2.68, "lower_mark_eV": -4.8, "upper_mark_eV": -0.7}}, "shares_within_0.3_eV_of_the_valence_band_top_percent": {"S 3p": 64, "Ag 4d": 30, "Sr 4d": 3, "Y 4d": 1, "the rest": 4}, "shares_within_0.3_eV_of_the_conduction_band_bottom_percent": {"Y 4d": 43, "Sr 4d": 19, "S 3p": 9, "Ag 4d": 3, "the rest": 26}, "shares_of_the_highest_filled_state_percent": {"S 3p": 69, "Ag 4d": 27, "Sr 4d": 3, "the rest": 1}, "shares_of_the_lowest_empty_state_percent": {"Y 4d": 48, "Sr 4d": 24, "S 3p": 4, "Ag 4d": 1, "the rest": 23}}, "ground_state": {"method": "r²SCAN", "program": "our DFT code", "energy_above_hull_meV_per_atom": 0, "magnetic_order": "none"}, "notes_on_the_results": {"notes": ["Part of Y 4d lies far down, among the s bands, which pull its lower mark down to −11.8 eV, and can pull its centre too, which comes out at −3.82 eV, so neither is given as a value."]}, "run_times": {"this_property": ["Our DFT code, r²SCAN single point with density of states, 2 runs (14 atoms, 147 k-points, 980-point k-mesh for the density of states): 52 s each on 16 vCPUs (AMD EPYC).", "Of these, the runs added for the analysis of the shells (methods run: r²SCAN) used 14 vCPU-minutes.", "Of these, the runs added for the analysis of the band edges (methods run: r²SCAN) used 14 vCPU-minutes.", "A calculation may also rest on runs that weren't added for it."]}}